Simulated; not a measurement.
{"formula": "Sr4MgGa2", "space_group": "R-3m", "property": "Bader charges", "method": {"name": "r²SCAN, with Bader's analysis of the density", "program": "our DFT code", "known_error": "In our tests on over 100 crystals, our DFT code's and VASP's mean charges of an element differed by 0.01 e in the median, and by about 0.3 e at most, in perchlorates, where our DFT code's match a calculation with all the electrons."}, "notes": ["A Bader charge is not an oxidation state: in a salt it's usually smaller, and in an alloy it also counts how the atoms share the space.", "Our own script averages the atoms' charges, and gives any maximum of the density on a bond between two like atoms of a non-metal or metalloid to those atoms.", "Electrons between the atoms, as in an electride, count as an atom's unless the density has a maximum there."], "caution": "The crystal's structure or ground state is in some doubt; see the notes after the results.", "values": {"mean_charges_e": {"Sr": 1.19, "Mg": -0.23, "Ga": -2.26}, "mean_basin_volumes_Å3": {"Sr": 25.1, "Mg": 30.3, "Ga": 56.4}}, "structure": {"cell": {"a": 5.571, "c": 27.175}, "sites": [["Sr", "6c", 0, 0, 0.1282], ["Sr", "6c", 0, 0, 0.3802], ["Mg", "3a", 0, 0, 0], ["Ga", "6c", 0, 0, 0.2557]], "relaxed_in": "r²SCAN", "starting_structure": "a calculated one from the Alexandria database"}, "ground_state": {"method": "r²SCAN", "program": "our DFT code", "energy_above_hull_meV_per_atom": 79, "magnetic_order": "ferromagnetic", "kind_of_order_is_decided_in_this_method": false}, "notes_on_the_results": {"notes": ["The remaining notes are on the crystal's structure and ground state.", "The magnetic order is undecided, since the lowest states are too close to rank with confidence. DFT often gives a metal weak moments that the real one lacks, so this one's may not be real."]}, "run_times": {"this_property": ["Our DFT code, r²SCAN single point with Bader charges (7 atoms, 392 k-points, spin-polarised): 71 s on 4 vCPUs (AMD EPYC)."]}}